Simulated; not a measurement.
{"defect": "interstitial Ga", "place": "4.0 Å into the amorphous InGaZn₄O₇ from interface 2, amorphous InGaZn₄O₇ over amorphous HfO₂", "stack": "amorphous HfO₂ on amorphous InGaZn₄O₇", "series": ["interstitial Ga in a stack of amorphous HfO₂ on amorphous InGaZn₄O₇, by its depth at interface 2, amorphous InGaZn₄O₇ over amorphous HfO₂"], "model": "The clean cell has 263 atoms and is 11.0 × 11.0 Å in the plane. It repeats 14 Å of amorphous InGaZn₄O₇ and 12 Å of amorphous HfO₂, with no vacuum. The periodic stack has 14 Å of amorphous InGaZn₄O₇ and 12 Å of amorphous HfO₂, with two abrupt interfaces and no hydrogen. Both glasses were melted and quenched together, with walls to keep their cations from mixing, on the learned potential NEP89, and then annealed on the learned potential PET-MAD, while a restraint kept the layers from polarising along the normal. This one was chosen from 10 that r²SCAN relaxed, by their energies, gaps, built-in fields and odd coordinations. r²SCAN aged it by keeping whichever of 560 local disturbances lowered it, and relaxed its atoms and its period at a fixed area. It is one model of many possible local structures.", "method": "Plane-wave PAW DFT in our DFT code, with waves that fade out about a cutoff of 510 eV and end at 561, the one k-point (¼, ¼, ¼) and 0.01 eV of Gaussian smearing. The meta-GGA r²SCAN and the screened hybrid HSE06 each relaxed all the atoms, at a fixed lattice. The learned potential PET-MAD, which knows no charge, relaxed 152 starts near this site and proposed 32 forms. Rough neutral single points, and then the relaxed states' orbitals, suggested which charges could be stable with the Fermi level between about -0.2 and 2.7 eV on HSE06's scale below. No charge past ±4 was tried, nor past ±2 in a cell that differs from the clean one only by an O atom or an added H. r²SCAN relaxed the likeliest forms, and some that were built by rule, with the charge +3, +2 or 0. In each charge that it held, it also relaxed any new form among the lowest two that another learned potential found from those forms and 32 or more distortions. That search had two rounds, whose starts and forms are counted together, repeats included. The second had more and other distortions, and handed up to twice as many forms to r²SCAN. HSE06 relaxed the lowest of them and further starts, with the charge +3 or +2. Each charge's lowest state was then solved again, in every functional, with a free spin and a search for lower electronic states. A charge counts only if it stays at the defect. Its periodic images are removed by this study's own solution of Komsa and Pasquarello's model, with a Gaussian charge and a fitted dipole between layers of calculated permittivity, lined up at the far atoms. As a check, HSE06 relaxed each state again in a cell of twice the area, without that search. A layer's band edges are calculated apart, in the same functional on a k-mesh, and lined up by the potential at its inner atoms. They are the bulk material's, and lack a thin layer's confinement, though a monolayer's are those of the lone sheet. A crystal's have r²SCAN's shift from spin–orbit coupling, which nothing else has, and a glass's lie in the tails of its bands. No energy has vibrations or temperature.", "known_errors": "Against 10 measured levels of dangling bonds at Si and SiC under SiO₂, HSE06 was 0.58 eV off on average (28% of the gap). That failed our check, as it did no better between like cases than predicting no change. On Si its +1/0 levels were on average 0.31 eV too low (28%), and its 0/−1 levels 0.13 eV too high (12%). On SiC those of a C adatom over a second-layer C, which may not be the measured centre, were 2.01 eV too high (62%). Against 46 measured levels of main-group defects in bulk crystals, placed in the middle of such stacks' channels, HSE06 gave a value for 43, and was 0.13 eV off on average (7% of the gap). That missed our marks, but beat predicting no change between like cases. Against 24 measured levels of transition metals placed likewise, HSE06 was 0.18 eV off on average (13% of the gap). That passed our check. Against 9 measured levels in insulators, which are less surely assigned, HSE06 gave a value for 7, and was 0.54 eV off on average (8% of the insulator's calculated gap), mostly too low. That missed our marks, but beat predicting no change between like cases. Against 36 measured valence offsets at insulators, HSE06 was 0.73 eV off on average (36% of their size), mostly too low. That missed our marks, but beat predicting no change between like cases. HSE06's isotropic hyperfine couplings were a median of 22% from 9 measured ones. That missed our marks, but beat predicting no change between like cases. A 4×4 k-mesh moved r²SCAN's formation energies of seven defects by up to 0.03 eV (about 1%) in a stack on Si that is 12 Å wide, and a Si vacancy's by 0.18 eV (about 5%) in one of 11 Å. The search for forms had one round unless the method says two, and it can miss a lower one, above all in a glass. After one round, a harder search put some charge over 0.1 eV lower in r²SCAN in 18 of 70 random defects, by 0.55 eV on average (19% of those formation energies) and up to 1.3. After two, a third round did so in 8 of 50 others, by 0.47 eV on average (23% of those formation energies) and up to 1.0. A state with fewer than two unpaired electrons had our DFT code's light search for lower electronic states, and its standard one lowered none of 180 such states. In 139 defects, VASP's r²SCAN levels on the same structures differed by 0.02 eV on average (0.8% of the first layer's HSE06 gap).", "notes": ["In HSE06's charge +3 the stack has rebonded well beyond the defect, and an atom over 5 Å away has moved by over 1 Å. Its energy and levels include that rearrangement.", "In HSE06's charge +3 the atoms that have moved or rebonded reach nearly or right across the cell, so that form may need its own periodic images. ", "None of the other charges that were tried gave HSE06 a deep level in that range. This cell can't show a shallow level."], "conventions": "Edges, levels and orbitals count from each functional's own valence edge of amorphous InGaZn₄O₇, where that layer comes nearest to the defect. A formation energy has the Fermi level there, and exchanges atoms with α-Ga. A solid element has its r²SCAN structure, a dense k-mesh, and no spin unless it's Cr, Mn, Fe, Co or Ni. A hybrid's energy for a metal is a doubtful zero, as the program often warned there of an unstable state, and its search lowered Co and Ni by 0.1 to 0.3 eV an atom. Atoms keep their numbers in the clean stack. The near atoms' places count from the defect's centre, with z across the layers. Each is at its periodic image nearest that, so a bond may cross the cell's edge. An IAO charge is an atom's charge in our DFT code's intrinsic atomic orbitals.", "band_edges_eV": {"HSE06": {"amorphous InGaZn₄O₇": {"valence": 0.0, "conduction": 2.47}, "amorphous HfO₂": {"valence": -0.03, "conduction": 5.53}}, "HISS": {"amorphous InGaZn₄O₇": {"valence": 0.0, "conduction": 3.4}, "amorphous HfO₂": {"valence": -0.05, "conduction": 6.31}}, "TASK": {"amorphous InGaZn₄O₇": {"valence": 0.0, "conduction": 2.25}, "amorphous HfO₂": {"valence": -0.2, "conduction": 5.11}}, "r²SCAN": {"amorphous InGaZn₄O₇": {"valence": 0.0, "conduction": 1.32}, "amorphous HfO₂": {"valence": -0.13, "conduction": 4.31}}}, "lowest held charges as the Fermi level rises through the gap of amorphous InGaZn₄O₇": {"HSE06": ["+3"], "HISS": ["+3"], "TASK": ["+3"], "r²SCAN": ["+3"]}, "charge_states": [{"charge": "+3", "formation_energy_eV": {"HSE06": -8.66, "HISS": -10.45, "r²SCAN": -6.11}, "in_HSE06": {"net_spin_moment_mu_B": 0, "atoms": [{"atom": "Ga264", "bonds_angstrom": {"O193": 1.891, "O252": 1.896, "O103": 1.94, "O110": 2.0, "O223": 2.188}, "iao_charge": 0.93}, {"atom": "In16", "bonds_angstrom": {"O85": 2.12, "O246": 2.174, "O216": 2.177, "O95": 2.193, "O87": 2.221}, "iao_charge": 1.13, "iao_charge_in_the_clean_stack": 1.08}, {"atom": "O261", "bonds_angstrom": {"Zn33": 2.002, "In22": 2.039, "In20": 2.138}, "bond_angles_degrees": [108.0, 117.9, 121.0], "iao_charge": -0.98, "iao_charge_in_the_clean_stack": -0.97}, {"atom": "In18", "bonds_angstrom": {"O197": 2.034, "O126": 2.051, "O257": 2.079, "O263": 2.109}, "bond_angles_degrees": [85.4, 91.2, 99.6, 111.0, 126.6, 135.1], "iao_charge": 1.09, "iao_charge_in_the_clean_stack": 1.07}, {"atom": "O252", "bonds_angstrom": {"Ga264": 1.896, "Zn60": 1.935, "Zn52": 1.981}, "bond_angles_degrees": [93.3, 114.0, 138.6], "iao_charge": -1.15, "iao_charge_in_the_clean_stack": -1.24}, {"atom": "In22", "bonds_angstrom": {"O261": 2.039, "O101": 2.048, "O83": 2.049, "O87": 2.081}, "bond_angles_degrees": [90.9, 99.7, 103.5, 107.4, 123.3, 133.9], "iao_charge": 1.08, "iao_charge_in_the_clean_stack": 1.1}, {"atom": "O140", "bonds_angstrom": {"Zn43": 1.96, "Zn25": 2.023, "Zn59": 2.03, "In15": 2.387}, "bond_angles_degrees": [91.7, 93.1, 95.8, 113.5, 128.3, 130.3], "iao_charge": -1.25, "iao_charge_in_the_clean_stack": -1.12}, {"atom": "Zn25", "bonds_angstrom": {"O140": 2.023, "O246": 2.037, "O208": 2.098, "O87": 2.11, "O110": 2.122}, "iao_charge": 1.5, "iao_charge_in_the_clean_stack": 1.5}], "new_bonds_angstrom": {"Ga3–O67": 1.99, "Zn25–O140": 2.02, "Zn42–O253": 2.11, "Zn49–O100": 2.29, "Zn51–O188": 2.04, "Zn52–O126": 2.18, "Zn60–O74": 1.96, "O103–Ga264": 1.94, "O110–Ga264": 2.0, "O193–Ga264": 1.89, "O223–Ga264": 2.19, "O252–Ga264": 1.9}, "broken_bonds_angstrom": {"In16–O261": 2.7, "In18–O252": 2.91, "In22–O140": 2.97, "Zn25–O103": 2.97, "Zn30–O126": 2.9, "Zn42–O193": 3.48, "Zn44–O216": 3.39, "Zn51–O252": 2.64, "Zn52–O203": 3.78, "Zn60–O223": 2.98}, "largest_move_of_a_host_atom_angstrom": {"within 5 Å": 1.22, "beyond": 1.24}, "included_correction_for_periodic_images_eV": 0.29, "near_atoms_angstrom": {"Ga264": [0.0, 0.0, 0.0], "O193": [-1.61, 0.15, -0.98], "O252": [0.49, 1.83, -0.1], "O103": [0.25, -1.9, 0.29], "O110": [-1.24, 0.13, 1.56], "O223": [1.76, -0.34, -1.25], "O208": [1.82, -0.2, 1.77], "Zn60": [2.06, 1.59, 1.0], "Zn51": [-1.28, 1.65, -2.05], "Ga3": [-2.86, -0.42, 0.71], "Zn25": [0.15, -0.63, 2.97], "In13": [2.52, -1.73, 0.2], "Zn58": [0.77, -0.41, -3.03], "Zn61": [-2.18, -1.34, -2.14], "O90": [-0.42, -1.96, -2.73], "Zn27": [0.31, -3.1, -1.35], "Zn44": [-0.79, -3.0, 1.4], "Zn43": [-1.07, 1.93, 2.6], "O197": [0.31, 1.55, -3.24], "Zn52": [-0.36, 3.61, 0.08], "O246": [-0.88, -2.37, 3.21], "O140": [-0.1, 1.05, 4.07], "In18": [1.47, 3.07, -2.54], "O126": [1.3, 4.45, -1.04], "O87": [1.4, -1.73, 4.27], "O257": [3.2, 2.07, -3.11], "Zn59": [-1.69, 0.96, 5.33], "In16": [0.4, -3.71, 4.35], "O216": [1.58, -4.88, 2.94], "O263": [0.68, 4.19, -4.15], "In22": [0.44, -1.12, 6.02], "In15": [1.34, 1.97, 5.73], "O83": [-0.23, 0.69, 6.7], "O261": [-1.08, -2.45, 6.22], "O85": [-1.07, -5.25, 4.42], "In20": [-3.1, -1.79, 6.51], "O101": [2.2, -1.25, 7.06], "O95": [1.04, -4.18, 6.39], "Zn33": [-0.78, -4.05, 7.38]}}, "higher_forms_without_the_electronic_search": {"r²SCAN": [{"eV_higher": 0.55, "net_spin_moment_mu_B": 0, "new_bonds_angstrom": {"Zn25–O140": 2.05, "Zn42–O253": 2.16, "Zn59–O122": 2.26, "Zn60–O74": 2.01, "O103–Ga264": 1.91, "O110–Ga264": 2.06, "O193–Ga264": 1.85, "O208–Ga264": 2.02, "O223–Ga264": 2.1}, "broken_bonds_angstrom": {"Ga3–O193": 2.52, "In15–O140": 2.66, "Zn25–O103": 2.94, "Zn42–O193": 3.62, "Zn60–O223": 2.74}}, {"eV_higher": 0.62, "net_spin_moment_mu_B": 0, "new_bonds_angstrom": {"Zn30–O263": 2.19, "Zn42–O253": 2.12, "Zn49–O100": 2.27, "Zn51–O188": 2.05, "Zn52–O126": 2.29, "Zn60–O74": 1.93, "O110–Ga264": 2.02, "O193–Ga264": 1.88, "O223–Ga264": 1.96, "O252–Ga264": 1.9}, "broken_bonds_angstrom": {"Zn30–O126": 2.77, "Zn42–O193": 3.56, "Zn51–O252": 2.66, "Zn60–O223": 2.98}}, {"eV_higher": 0.82, "net_spin_moment_mu_B": 0, "new_bonds_angstrom": {"Zn42–O253": 2.17, "Zn58–O141": 2.19, "Zn60–O74": 2.11, "O90–Ga264": 1.9, "O103–Ga264": 1.91, "Hf180–O214": 2.46, "O193–Ga264": 1.84, "O223–Ga264": 1.86}, "broken_bonds_angstrom": {"Zn42–O193": 3.58, "Zn57–O90": 2.9, "Zn58–O223": 2.88}}]}}], "charges_tried_and_not_held": {"HSE06": {"+2": "an electron lay in the stack's own empty states, wholly or in part"}, "r²SCAN": {"+2": "an electron lay in the stack's own empty states, wholly or in part", "0": "an electron lay in the stack's own empty states, wholly or in part"}}, "agreement_of_the_functionals": {"formation_energies_of_one_sign": "1 of 1"}, "run_times": ["r²SCAN relaxation in our DFT code, 10 runs (263 to 264 atoms): 108 to 856 s each on 16 vCPUs (AMD EPYC, Intel Xeon).", "search of the defect's forms with the learned potential PET-MAD, 2 runs (264 atoms): 534 to 908 s each on 16 vCPUs (AMD EPYC).", "r²SCAN single point with a search for lower states in our DFT code (263 atoms): 173 s on 32 vCPUs (AMD EPYC).", "r²SCAN rough single points on the proposed forms in our DFT code, 8 runs (264 atoms): 220 to 295 s each on 16 vCPUs (AMD EPYC, AMD EPYC 9755).", "relaxations with a learned potential, and not DFT, 2 runs (264 atoms): 7 to 12 s each on one shared H100.", "r²SCAN single point with a search for lower states in our DFT code (264 atoms): 19 s on one H100.", "r²SCAN relaxation in our DFT code, 6 runs (263 to 264 atoms): 15 to 26 s each on one H100.", "HSE06 relaxation in our DFT code, 2 runs (263 to 526 atoms): 42 to 44 s each on one H200.", "HSE06 single point with a search for lower states in our DFT code (263 atoms): 1,211 s on 32 vCPUs (AMD EPYC).", "HSE06 relaxation in our DFT code, 3 runs (264 to 527 atoms): 37 to 89 s each on one H100.", "HSE06 single point with a search for lower states in our DFT code (264 atoms): 70 s on one H100.", "HISS single point with a search for lower states in our DFT code (264 atoms): 91 s on one H100.", "HISS single point with a search for lower states in our DFT code (263 atoms): 1,617 s on 32 vCPUs (AMD EPYC).", "TASK single point with a search for lower states in our DFT code (264 atoms): 19 s on one H100.", "TASK single point with a search for lower states in our DFT code (263 atoms): 174 s on 32 vCPUs (AMD EPYC)."]}